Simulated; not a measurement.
{"formula": "MgFe6Ge6", "space_group": "P6/mmm", "property": "Raman spectrum", "method": {"name": "harmonic modes at Γ, from force constants by displacements in r²SCAN", "program": "The DFT code, with our own scripts for the modes and their symmetries", "known_error": "In our tests on 8 metals, half of 23 measured Raman lines were met within 2.1%, but three were 13 to 15% off."}, "notes": ["Only a few kinds of bond are examined in naming a mode's motion, so it may also stretch others.", "The lines' areas aren't calculated.", "Scattering by magnons is left out.", "The k-points can move a metal's low modes far: in our tests a denser mesh raised one by half in one metal, and made a large imaginary one real in another.", "The remaining notes are on the crystal's structure and ground state.", "r²SCAN puts the magnetic metals Cr, Fe and Co too low in energy beside many of their compounds, so one that has been made can seem unstable, most of all where that element is among its competing phases.", "r²SCAN can give a metal moments that are too large, or that the real one lacks, and can choose the wrong order."], "caution": "Some of these results are doubtful; see the notes after them.", "values": {"lines_allowed_by_symmetry": 8, "strongest_line_cm-1": null, "strongest_line_percent_of_area": null, "strongest_line_efficiency_1e-9_per_cm_per_sr": null, "total_efficiency_1e-9_per_cm_per_sr": null, "lines": [{"frequency_cm-1": 108, "symmetry": "E1g", "kinetic_energy_and_motion": "Fe 61%, Ge 39%"}, {"frequency_cm-1": 134, "symmetry": "E2g", "kinetic_energy_and_motion": "Ge 86%; stretches Ge–Ge"}, {"frequency_cm-1": 172, "symmetry": "E1g", "kinetic_energy_and_motion": "Fe 54%, Ge 46%; stretches Fe–Ge"}, {"frequency_cm-1": 175, "symmetry": "E2g", "kinetic_energy_and_motion": "Ge 99%; stretches Ge–Ge"}, {"frequency_cm-1": 213, "symmetry": "A1g", "kinetic_energy_and_motion": "Ge 74%, Fe 26%; stretches Ge–Ge and Fe–Ge"}, {"frequency_cm-1": 239, "symmetry": "A1g", "kinetic_energy_and_motion": "Fe 74%, Ge 26%; stretches Fe–Ge"}, {"frequency_cm-1": 243, "symmetry": "E1g", "kinetic_energy_and_motion": "Fe 85%, Ge 15%; stretches Fe–Ge"}, {"frequency_cm-1": 274, "symmetry": "E2g", "kinetic_energy_and_motion": "Fe 85%, Ge 15%; stretches Fe–Ge"}], "optical_modes_by_where_symmetry_allows_them": {"Raman": "2A1g + 3E1g + 3E2g", "infrared": "4A2u + 5E1u", "neither Raman nor infrared": "3B1g + B1u + B2g + B2u + E2u"}}, "structure": {"cell": {"a": 5.065, "c": 8.099}, "sites": [["Mg", "1a", 0, 0, 0], ["Fe", "6i", 0.5, 0, 0.2489], ["Ge", "2c", "1/3", "2/3", 0], ["Ge", "2d", "1/3", "2/3", 0.5], ["Ge", "2e", 0, 0, 0.3407]], "relaxed_in": "r²SCAN", "starting_structure": "a measured one from the Crystallography Open Database"}, "ground_state": {"method": "r²SCAN", "program": "dft", "energy_above_hull_meV_per_atom": 25, "magnetic_order": "antiferromagnetic"}, "notes_on_the_results": {"notes": ["In r²SCAN the crystal has no gap, so any laser would be in resonance.", "A separate calculation of its harmonic spectrum, by frozen waves, found no imaginary mode at its own wavevectors."]}, "run_times": {"this_property": ["r²SCAN finite-difference Γ-point phonons with their ground state (13 atoms, 600 k-points, spin-polarised): 16 min on 16 vCPUs (AMD EPYC)."]}}